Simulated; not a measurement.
{"formula": "Co2FeF8", "space_group": "Fmm2", "property": "relaxed structure and formation energy", "method": {"name": "r²SCAN+U (U = 2.3 eV on Co and 2.5 eV on Fe)", "program": "dft", "known_error": "On oxides and halides with a U in our tests, it missed measured formation enthalpies by 0.03 eV per atom and volumes by 1% on average. Its competing phases and elements may have used any of our builds. Put on one zero, their energies agreed within 0.13 meV per atom in nine of ten, but about one magnetic run in fifty ended in another state."}, "notes": ["DFT took every step of the relaxation. No distortion of lower symmetry was looked for, except any that an order of spins or orbitals brings, so the crystal may be unstable against one.", "The hull is built from a list of measured and predicted phases of these elements, in the same method. Most of those were relaxed by a learned potential and then loosely by DFT, which in a few left the potential's cell as it was.", "The energies of the metals with a U, and of O₂, F₂ and Cl₂, each have a shift that is fitted to measured formation enthalpies.", "In our tests on fluorides of Cr and Co, the method favoured the metal's higher valence by about 0.2 eV per metal atom, which bears on the energy above the hull.", "A label such as Co1 counts that element's sites, in the structure's order.", "The formation energy is relative to Co's fitted energy, Fe's fitted energy and F₂'s fitted energy.", "Our list of phases has no other structure of this formula, so none was compared.", "Its gap is called direct or indirect in the zone of the magnetic cell, which is twice as large as the crystal's primitive cell and folds its bands.", "In our tests on five chlorides and bromides, the gap in r²SCAN with a U was up to 1.5 eV too narrow. We have tested no fluoride, whose gap may be several eV too narrow.", "r²SCAN+U can choose the wrong magnetic order, or give one to a crystal that really has none.", "With a U, an order of the d orbitals can distort a crystal far more than it really does."], "caution": "Some of these results are doubtful; see the notes after them.", "values": {"formation_energy_eV_per_atom": -2.317, "energy_above_hull_meV_per_atom": 62, "band_gap_eV": 1.0, "gap_is_direct": false, "least_direct_gap_eV": 1.01, "density_g_per_cm3": 4.5, "volume_Å3_per_atom": 10.92, "magnetic_order": "antiferromagnetic", "kind_of_order_is_decided_in_this_method": true, "net_moment_μB_per_formula_unit": 0.0, "dimensions_of_bonding": 3, "is_polar": true, "nearest_neighbours_Å": {"Co–F": 1.87, "Fe–F": 1.88}, "neighbours": {"Co1": "6 F (2 at 1.87, 2 at 1.95 and 2 at 1.96 Å) [CoF₆ octahedron, angles 85 to 98°]", "Co2": "6 F (2 at 1.99, 2 at 2.02 and 2 at 2.23 Å) [CoF₆ octahedron, uneven bonds, angles 71 to 118°]", "Fe": "6 F (2 at 1.88, 2 at 1.95 and 2 at 2.04 Å) [FeF₆ octahedron, angles 79 to 107°]", "F1 and F4": "1 Fe at 1.88 to 1.95 Å and 1 Co at 1.96 to 2.02 Å (Fe–F–Co 143 to 175°)", "F2": "2 Co at 1.87 and 1.99 Å (155° apart)", "F3": "2 Co at 1.95 and 2.23 Å and 1 Fe at 2.04 Å"}, "shortest_distances_of_other_pairs_Å": {"Co–Fe": 3.4, "Co–Co": 3.7}, "lowest_mixture_of_other_formulas": [{"formula": "CoF3", "space_group": "C2/c", "share_of_atoms": 0.364, "formation_energy_eV_per_atom": -2.131}, {"formula": "FeF3", "space_group": "R-3c", "share_of_atoms": 0.364, "formation_energy_eV_per_atom": -2.638, "structure_is_from": "the Materials Project"}, {"formula": "CoF2", "space_group": "P4_2/mnm", "share_of_atoms": 0.273, "formation_energy_eV_per_atom": -2.363, "structure_is_from": "the Materials Project"}], "energy_above_that_mixture_meV_per_atom": 62}, "structure": {"cell": {"a": 6.49, "b": 6.65, "c": 11.134}, "sites": [["Co", "4a", 0, 0, 0], ["Co", "4a", 0, 0, 0.3407], ["Fe", "4a", 0, 0, 0.6459], ["F", "8c", 0, 0.2098, 0.1235], ["F", "8c", 0, 0.2122, 0.8904], ["F", "8d", 0.1998, 0, 0.5039], ["F", "8d", 0.2332, 0, 0.7466]], "relaxed_in": "r²SCAN+U (U = 2.3 eV on Co and 2.5 eV on Fe)", "before_relaxation": {"source": "a calculated one from the Open Quantum Materials Database", "space_group": "I-4", "cell": {"a": 4.615, "c": 10.546}, "sites": [["Co", "4e", 0, 0, 0.3214], ["Fe", "2a", 0, 0, 0], ["F", "8g", 0.188, 0.2112, 0.1812], ["F", "8g", 0.2018, 0.7465, 0.5629]]}}, "notes_on_the_results": {"notes": ["The crystal's relaxation began in space group I-4 with 11 atoms in the primitive cell, and didn't keep that symmetry.", "Through its 6 F, Co1 shares corners with 4 Co (Co–F–Co 124 to 155°) and 4 Fe. Through its 6 F, Co2 shares an edge with 1 Fe, and corners with 4 Co (Co–F–Co 124 to 155°) and 2 Fe. Through its 6 F, Fe shares an edge with 1 Co, and corners with 6 Co.", "Started from a learned potential's guess instead, DFT relaxes the crystal into another form, which isn't clearly lower.", "Occupations of the d shells' natural orbitals, out of 1 for each spin, with U = 2.3 eV on Co and 2.5 eV on Fe: Co1, majority 1.00 × 3, 0.99 × 2 and minority 1.00, 0.28, 0.23, 0.11 × 2; Co2, majority 1.00 × 3, 0.99, 0.98 and minority 1.00 × 2, 0.08, 0.06, 0.04; Fe, majority 0.99 × 5 and minority 0.19 × 2, 0.10, 0.09, 0.08.", "The electrons with a U may settle in several states, and this is the lowest that a search found in this cell. The orbitals with a U have less symmetry than the starting structure, and the atoms were free to follow."]}, "run_times": {"relaxation_and_ground_state": ["The learned potential PET-OMat, first guess at the structure, which DFT may not use (11 atoms): 8 s on 4 vCPUs (AMD EPYC).", "r²SCAN+U single point (11 atoms, 75 k-points, spin-polarised): 37 s on 4 vCPUs (AMD EPYC).", "r²SCAN+U search for the lowest filling of the orbitals, 6 runs (spin-polarised, light settings): from 53 s (22 atoms, 12 k-points) to 5.7 min (11 atoms, 32 k-points) on 4 vCPUs (AMD EPYC), summing to 20 min.", "r²SCAN+U single point, 23 runs: from 10 s (11 atoms, 75 k-points, spin-polarised) to 53 s (11 atoms, 96 k-points, spin-polarised) on 4 vCPUs (AMD EPYC), summing to 12 min.", "r²SCAN+U single point, 47 runs (spin-polarised): from 15 s (22 atoms, 96 k-points, light settings) to 56 s (11 atoms, 384 k-points) on 16 vCPUs (AMD EPYC), summing to 19 min.", "r²SCAN+U relaxation, 11 runs (spin-polarised): from 33 s (11 atoms, 128 k-points, 5 steps) to 3.1 min (11 atoms, 432 k-points, 14 steps) on 16 vCPUs (AMD EPYC), summing to 13 min.", "r²SCAN+U single point with band energies, 2 runs (22 atoms, 180 k-points, spin-polarised): 28 s (bands at 43 k-points) and 41 s (bands at 79 k-points) on 16 vCPUs (AMD EPYC).", "Together these used 11 vCPU-hours."]}}